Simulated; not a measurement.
{"formula": "NaAlO2", "space_group": "P4_12_12", "property": "refractive index and optical absorption", "method": {"name": "r²SCAN by independent particles, moved to HSE06's gap, without excitons, local fields, phonons or spin–orbit coupling", "program": "dft", "known_error": "In our tests on 54 crystals with direct gaps over 1.2 eV, it missed the refractive index measured below the gap by 3% on average, while Abbe numbers were about a quarter too high, and absorption near the edge was often only half the measured."}, "notes": ["The remaining notes are on the crystal's structure and ground state.", "The gap in r²SCAN is typically 20 to 30% too narrow, by our tests."], "values": {"refractive_index_at_long_wavelengths": 1.55, "electronic_permittivity": 2.39, "refractive_index_at_589_nm": 1.56, "birefringence_at_long_wavelengths": 0.006, "birefringence_at_589_nm": 0.007, "abbe_number": 57, "onset_of_direct_absorption_at_1_per_μm_eV": 6.3, "onset_above_band_gap_eV": 0.84, "onset_of_direct_absorption_at_10_per_μm_eV": 6.74, "direct_absorption_at_589_nm_per_μm": 0, "efficiency_of_an_ideal_solar_cell_0.5_μm_thick_by_direct_absorption_percent": 0.0}, "measured": ["Measured on NaAlO2 (Pna21): refractive index 1.566 (at 589 nm)."], "structure": {"cell": {"a": 5.308, "c": 7.055}, "sites": [["Na", "4a", 0.2069, 0.2069, 0], ["Al", "4a", 0.8092, 0.8092, 0], ["O", "8b", 0.1336, 0.7702, 0.9523]], "relaxed_in": "r²SCAN", "starting_structure": "a calculated one from the Materials Cloud three-dimensional crystals database, as copied in the data set Massive Atomic Diversity"}, "ground_state": {"method": "r²SCAN", "program": "dft", "energy_above_hull_meV_per_atom": 0, "magnetic_order": "none"}, "notes_on_the_results": {"notes": ["Every transition is moved up by 1.04 eV, which makes the least direct gap 5.46 eV, as in HSE06. That is also its band gap.", "The transition across r²SCAN's least direct gap, at Γ, is forbidden or nearly so: its Kane energy 2|p|²/m is under 0.01 eV. The first transition at that point whose mean Kane energy is 1 eV or more lies 0.84 eV higher.", "Direct absorption that is under 1 per μm, but can still matter in a thick piece, begins at the least direct gap of 5.46 eV.", "Some polarisation reaches 1 per μm at 6.29 eV, and at 6.51 eV all of them do, a spread of 0.22 eV. By axis, it is first reached at 6.29 eV across c and 6.51 eV along c.", "Up to 12 eV, the mean ε₂, smoothed, has a peak of 2.4 at 10.8 eV.", "The onsets share the error of HSE06's gap. In our tests on crystals other than halides to which it gave 4 to 6 eV, HSE06 missed 14 measured band gaps by 0.4 eV on average, nearly always too narrow, and 28 edges of absorption by as much, either way."]}, "run_times": {"this_property": ["HSE06 single point (16 atoms, 32 k-points): 12 s on 16 vCPUs (AMD EPYC).", "r²SCAN single point with independent-particle optics, 2 runs (16 atoms, 96 k-points): 11 s (1 k-point for the optics, 27 empty bands) and 2.3 min (45 empty bands) on 4 vCPUs (AMD EPYC).", "Together these used 13 vCPU-minutes."]}}